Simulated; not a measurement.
{"title": "Selective deposition: Ru(tmm)(CO)₃ [tricarbonyl(trimethylenemethane)ruthenium] on a layer of the inhibitor Hthd [2,2,6,6-tetramethyl-3,5-heptanedione (enol)] on bare Ru(0001)", "layer": {"each_molecule_binds_by": "Hthd → C₁₁H₁₉O₂* + ½ H₂", "molecules_in_the_full_cell": 3, "molecules_per_nm2": 1.9, "note": "The layer is taken as given here, whether or not it would form and last at a process's temperature."}, "notation": "A star marks what is bound to the surface, and an inhibitor's group is written as its formula in square brackets.", "series": [{"series": "Selective deposition: Ru(tmm)(CO)₃ [tricarbonyl(trimethylenemethane)ruthenium] on a layer of Hthd [2,2,6,6-tetramethyl-3,5-heptanedione (enol)] on each surface", "what_changes": "the surface"}, {"series": "Selective deposition: each precursor on a layer of Hthd [2,2,6,6-tetramethyl-3,5-heptanedione (enol)] on bare Ru(0001)", "what_changes": "the precursor"}, {"series": "Selective deposition: Ru(tmm)(CO)₃ [tricarbonyl(trimethylenemethane)ruthenium] on a layer of each inhibitor on bare Ru(0001)", "what_changes": "the inhibitor"}], "method": {"slab": "The slab was cut from the bulk crystal, with 4 atomic layers. The lowest 2 are held at the bulk's places. Its pattern was then repeated in a wider cell. Learned potentials proposed the layer's packing. For this record DFT relaxed all but the 50 held atoms of the slab's 196 (Ru₁₀₀C₃₃H₅₇O₆), in a periodic cell of 13.49 by 13.49 Å at 120° (1.57 nm²) that is 30 Å high. Those atoms and that height are the full layer's.", "dft": "Plane-wave PAW DFT, with a cutoff of 540 eV (around which the plane waves fade out), a 2×2 mesh of k-points shifted from Γ by 0.5 and 0.5 of a step, Gaussian smearing of 0.2 eV and a dipole correction. Each gas is one molecule in a box, at the same cutoff. Structures were converged on r²SCAN+rVV10's own forces, to 0.05 eV/Å, or at worst 0.1, unless a doubt says otherwise, by our optimiser, in which a learned potential only chooses the next point. Each energy is then a single point with a search for lower electronic states, magnetic ones included. The values in optB88-vdW and rev-vdW-DF2 are such single points on r²SCAN+rVV10's structures, and not those methods' own minima or saddles.", "search": "The structures were proposed by the potential PET-MAD (PET-MAD-S 1.6, learned from r²SCAN without spin), with D3(BJ) added. For binding, the whole precursor was dropped on the layer from up to 30 starts, and the lowest were briefly annealed with the layer. A reaction's own start counts as bound too, unless the potential's way in to it has a hump that would hinder it. A lower start behind such a hump is noted, or listed as a reaction if it binds by over 1.8 eV. Each search's energies count from the lowest, in DFT, of a few forms of the layer alone, among them any lower one that it had itself made. These reactions were searched, unless a note says otherwise: up to three sorts with the face itself, at the roomiest places that the layer leaves, and the likeliest of a few sorts of attack on the inhibitor. For each, the precursor was lowered into the layer from up to 30 starts, held with its bonds half made, and annealed. The lowest structures were climbed to saddles, or scanned along those bonds. Where the top was low, the precursor was also drawn back out by stages, to look for a higher point on its way in. DFT then converged the best path's top and its products, but didn't follow the path between them. A saddle has a negative curvature in DFT along the reacting bonds, and may have soft unstable motions besides. Where none was reached, the top is a structure that springs held, without the springs' energy, which can lie above or below the true saddle. Where the way in has a top too, the values are for the one whose free energy at 500 K is estimated to be higher, and each rate takes whichever is higher by its own method and temperature. A second learned potential also annealed some of the best structures, and its structure is used where DFT found that clearly lower. A lower pose or path, or another reaction altogether, may exist.", "states": "All of these are r²SCAN+rVV10's, unless a key names another method. An atom's number is its place in the cell, and a bonded neighbour is any atom within about 1.3 times the sum of the covalent radii, which at a saddle can be a mere contact. Energies count from the surface before the step, with any arriving gas far away. Atoms' moments are Hirshfeld's. The dipole is the whole cell's, and is positive where its positive end is on top. The room above a site is the mean distance to the inhibitors' nearest heavy atom from points 1.5, 3 and 4.5 Å above it, each counted up to 6 Å. Positions are those of the precursor and the atoms that hold it, with the vacuum along +z.", "rates": "Rates are by transition-state theory, from each named method's energies on r²SCAN+rVV10's structures, with a value for each temperature. The spread is the range of the methods' logarithms. rev-vdW-DF2 and optB88-vdW are close kin, so their agreement shows little. Gases are ideal, with their translation, rigid rotation, symmetry number and spin. Estimated vibrations come from a rule of ours, which turns a gas's rigid motions into soft vibrations and is fitted to calculated ones, so their prefactors are only typical ones. On 919 calculated states, most of them outside that fit, it misses the free energy's thermal part by 12% on average (about 13-fold in a rate at 280 °C), and by far more with bulky ligands, so it's shifted to match a like calculated state where there is one. For a bulky precursor that is bonded or reacting on an insulator's layer, that shift instead comes from fits of ours to how tightly its structure is held, made on about 4,000 calculated states. With each face left out in turn, they miss those states' thermal part by 5% on average (about threefold in a rate at 250 °C). They're less sure in the most crowded states, and at a top that is no saddle. On a conductor's layer the same fits are used, and are less sure, since they were made on insulators. They're corrected there by half of their mean miss on the clean face, for that precursor or else for others. Every site is taken to cover 0.2 nm², to match the calculated one, to ignore its neighbours and to trap each molecule that strikes it while it's empty. Desorption follows from that by detailed balance. “At once” marks a constant over kT/h, about 10¹³ s⁻¹, where this theory fails and no spread is given. A reaction's rate is how fast an unreacted site is converted for good, if that were its only reaction. A product can fall back until its by-product leaves, or until a further step uses it up, which is assumed to take a second. Only the time that a site spends unreacted is counted, so a rate can exceed that step's. A reaction with no barrier, whose product lies below the bound molecule, is taken straight from the gas, with no wait as that molecule, so its rate is an upper limit. An H atom that splits off an arriving molecule on a metal is assumed not to return. The rate includes the wait for a molecule, so it can't exceed the collisions, and methods that all reach that limit may still differ on the barrier. Tunnelling, other conformers and a weakly bound molecule's free gliding are left out, so the spread isn't the whole error. These are single steps on an ideal face, and not rates of growth."}, "known_errors": ["This method's transition states missed our check against measurements: r²SCAN+rVV10 put 18 of 19, mostly of small molecules on silicon and metals, lower against the gas than experiments do, and was off by 0.38 eV on average (76% of their mean size, or 3.7 decades in a rate at 250 °C), and rev-vdW-DF2 by 0.30 eV (59%). A second check judged r²SCAN+rVV10's mean errors by pass marks that we fixed beforehand. Its measurements are mostly of small molecules, and its desorptions mostly of weakly bound ones, near 200 K. The 55 free-energy barriers to desorption from metals were 22% off, mostly too high, which passes, but is no better than guessing one value for all (rev-vdW-DF2 was 30% off, mostly too low, and misses). Without Au and Ag r²SCAN+rVV10's error is 32%, which would miss. The 31 on bare oxides and graphite were 18% off, which passes (rev-vdW-DF2 was 29% off, and misses). The 20 prefactors of desorption were 1.5 decades off, mostly too high, which only just passes, but is no better than guessing one value for all. The 16 free-energy barriers to a first reaction on metals were 26% off, mostly too low, which misses (rev-vdW-DF2 was 26% off, mostly too low, and misses). The 14 free-energy barriers to a layer's decomposition on metals were 51% off, mostly too high, which misses, and is no better than guessing one value for all (rev-vdW-DF2 was 50% off, and misses). The worst was four times too high, in a perfect layer that left its fragments no free site, and 3 more layers gave no value. The 10 chances that a precursor reacts at a collision were 4.2 decades off, too high in 8, which misses, and is no better than guessing one value for all (rev-vdW-DF2 was 4.0 decades off, too high in 8, and misses). About half of those references are our estimates from the dose that saturates a face, whereas the calculation is for its best site. The 12 chances that H₂ or CH₄ reacts at a collision with a metal were 1.6 decades off, too high in 12, which passes (rev-vdW-DF2 was 1.0 decades off, too high in 10, and passes). The 43 full layers' densities were 27% off, which misses. On metals the outcome was right for 42 of 43 molecules that react on heating, and 18 of 27 that leave whole, which misses. Another 5 of its slowest cases hadn't ended. No rate was checked for a precursor of Mo, Ru or Hf, on a native oxide, or for any precursor on a layer.", "The layer is one packing in a small periodic cell, on an ideal slab, and a missing molecule repeats in every cell. A real layer has a range of gaps, and boundaries and dirt, and can spread aside to make room. A co-reactant can also change it, as by hydrolysing a silane's remaining ligands. So these numbers don't say whether a real film grows. No barrier in a layer has been checked against a measurement.", "Forty cases on layers were searched again, from another seed and with twice the effort. In r²SCAN+rVV10, 76 bound states moved by 0.06 eV on average (5% of the binding), and three were lower by 0.2 to 0.9 eV. 126 reactions' tops moved by 0.15 eV (13% of their mean distance from the gas's level): 12 were lower by 0.2 to 1.3 eV, and 14 higher by 0.2 to 1.0. So the fastest rate at 250 °C moved over a hundredfold on 17 of 75 faces. Both searches share their potentials and their rules for sites, and can miss the same path.", "Outside the rates, energies are electronic ones, extrapolated to no smearing, with no zero-point, thermal or entropy terms and no spin–orbit coupling. They hold for this slab and coverage, and the slab's size wasn't varied for this case.", "These are calculated steps on ideal slabs, and no forecast of whether or where a film grows, even where the methods agree. A rule that we built on such steps called 22 of 50 published cases of selective deposition rightly (44%), where always saying “no selectivity” gets 25."], "on_the_full_layer": {"the_layer_alone": {"room_above_the_roomiest_site_Å": 2.6, "work_function_eV": 3.29, "dipole_e_Å": 1.6}, "binding": {"value": {"quantity": "adsorption energy of the whole precursor, which is negative where it binds", "eV": {"r²SCAN+rVV10": -0.6, "optB88-vdW": -0.73, "rev-vdW-DF2": -0.46}, "agreement": "The slab's 3 methods with dispersion agree on the sign, and span 0.27 eV, or 45% of r²SCAN+rVV10's value."}, "held_by": "no bond or hydrogen bond, going by distances", "shortest_distances_Å": {"its H to an inhibitor's C": 2.67}, "height_of_its_Ru_above_the_undisturbed_layer's_highest_heavy_atom_Å": 2.3, "bader_charge_of_the_bound_molecule_e": -0.01}, "reactions": [{"sort": "scission of its Ru–CO bond", "equation": "Ru(tmm)(CO)₃ → Ru(tmm)(CO)₂* + CO*", "outcome": "Its products didn't keep their bonds as DFT relaxed them."}, {"sort": "scission of one of its C–H bonds", "equation": "Ru(tmm)(CO)₃ → C₇H₅O₃Ru* + H*, by C–H scission"}, {"sort": "an attack at a lone pair of the inhibitor's O", "equation": "[C₁₁H₁₉O₂]* + Ru(tmm)(CO)₃ → [C₁₁H₁₉O₂]Ru(tmm)(CO)₂* + CO", "outcome": "DFT converged a saddle. On the way in between the inhibitors, the potential found no hump that lay above both its own top of the reaction and a level 1.1 eV under the gas.", "doubts": ["Some of these results are doubtful; see the notes after them."], "values": [{"quantity": "energy of the saddle, from the layer and the gas apart", "eV": {"r²SCAN+rVV10": 1.66, "optB88-vdW": 1.22, "rev-vdW-DF2": 1.58}, "agreement": "The slab's 3 methods with dispersion agree on the sign, and span 0.44 eV, or 27% of r²SCAN+rVV10's value."}, {"quantity": "barrier, from the bound precursor to the saddle", "eV": {"r²SCAN+rVV10": 2.26, "optB88-vdW": 1.95, "rev-vdW-DF2": 2.04}, "agreement": "The slab's 3 methods with dispersion span 0.31 eV, or 14% of r²SCAN+rVV10's value."}, {"quantity": "reaction energy with all the products on the surface, from the layer and the gas apart", "eV": {"r²SCAN+rVV10": 1.56, "optB88-vdW": 0.98, "rev-vdW-DF2": 1.49}, "agreement": "The slab's 3 methods with dispersion agree on the sign, and span 0.58 eV, or 37% of r²SCAN+rVV10's value."}, {"quantity": "reaction energy with its last product in the gas, from the layer and the gas apart", "eV": {"r²SCAN+rVV10": 1.79, "optB88-vdW": 1.25, "rev-vdW-DF2": 1.69}, "agreement": "The slab's 3 methods with dispersion agree on the sign, and span 0.54 eV, or 30% of r²SCAN+rVV10's value."}], "states": [{"state": "the reaction's top", "energy_eV": 1.66, "lengths_Å": {"Ru197–O141": 2.77, "Ru197–C208": 2.77}, "height_of_its_Ru_above_the_undisturbed_layer's_highest_heavy_atom_Å": 3.3, "bonded_neighbours_Å": {"O141": "C140 1.24", "Ru197": "C212 1.87, C210 1.88, C199 2.07, C201 2.13, C200 2.27, C198 2.29", "C208": "O209 1.14"}, "bader_charges_e": {"O141": -1.21, "Ru197": 0.89, "C208": 1.14}, "work_function_eV": 4.18, "dipole_e_Å": 0.83}, {"state": "the products on the surface", "energy_eV": 1.56, "lengths_Å": {"Ru197–O141": 2.22, "Ru197–C208": 4.31}, "height_of_its_Ru_above_the_undisturbed_layer's_highest_heavy_atom_Å": 2.5, "bonded_neighbours_Å": {"O141": "C140 1.25, Ru197 2.22", "Ru197": "C212 1.87, C210 1.88, C199 2.07, C201 2.15, C200 2.26, C198 2.26, O141 2.22", "C208": "O209 1.13"}, "bader_charges_e": {"O141": -1.23, "Ru197": 0.96, "C208": 1.21}, "work_function_eV": 4.32, "dipole_e_Å": 0.71}, {"state": "the surface without what leaves", "energy_eV": 1.79, "lengths_Å": {"Ru197–O141": 2.23}, "height_of_its_Ru_above_the_undisturbed_layer's_highest_heavy_atom_Å": 2.6, "bonded_neighbours_Å": {"O141": "C140 1.26, Ru197 2.23", "Ru197": "C210 1.87, C212 1.88, C199 2.07, C201 2.16, C198 2.26, C200 2.27, O141 2.23"}, "bader_charges_e": {"O141": -1.22, "Ru197": 0.94}, "work_function_eV": 4.62, "dipole_e_Å": 0.45}], "positions_Å": {"the reaction's top": "C140 6.30 1.71 17.20; O141 6.47 0.81 18.03; Ru197 7.18 -0.02 20.58; C198 6.06 -2.02 20.70; C199 5.60 -0.96 21.54; C200 4.94 0.13 20.92; C201 6.56 -0.57 22.54; H202 6.65 -2.82 21.13; H203 5.51 -2.25 19.80; H204 4.65 0.98 21.53; H205 4.36 -0.04 20.02; H206 6.33 0.27 23.19; H207 7.18 -1.34 22.99; C208 7.94 -1.73 18.54; O209 8.44 -2.75 18.56; C210 8.97 -0.56 20.81; O211 10.03 -0.89 21.10; C212 7.55 1.76 21.06; O213 7.73 2.79 21.53"}, "notes_on_the_results": {"doubts": ["Its saddle wasn't followed down to the reactants and the products."]}}], "rates": {"celsius": [150, 250, 350], "gas_pressure_Pa": 10, "log10_collisions_with_a_site_per_second": [4.2, 4.2, 4.1], "the_whole_molecule": {"vibrations": "estimated", "entropy_of_adsorption_J_per_mol_K_at_250_C_and_1_bar": -184, "desorption": {"log10_prefactor_per_second_at_250_C": 17.6, "arrhenius_activation_energy_eV_at_250_C": {"r²SCAN+rVV10": 0.48, "optB88-vdW": 0.62}, "log10_rate_constant_per_second": {"r²SCAN+rVV10": [11.8, 12.9, "at once"], "rev-vdW-DF2": ["at once", "at once", "at once"], "optB88-vdW": [10.1, 11.6, 12.5]}}, "log10_share_of_sites_taken_if_it_did_not_react": {"r²SCAN+rVV10": [-7.6, -8.7, -9.5], "rev-vdW-DF2": [-9.1, -10.0, -10.6], "optB88-vdW": [-5.9, -7.4, -8.4], "spread": [3.2, 2.6, 2.2]}}, "reactions": [{"equation": "Ru(tmm)(CO)₃ → C₇H₅O₃Ru* + H*, by C–H scission"}, {"equation": "[C₁₁H₁₉O₂]* + Ru(tmm)(CO)₃ → [C₁₁H₁₉O₂]Ru(tmm)(CO)₂* + CO, where the inhibitor's group is in square brackets", "vibrations": "estimated", "over_its_transition_state_from_the_bound_molecule": {"log10_prefactor_per_second_at_250_C": 13.0, "arrhenius_activation_energy_eV_at_250_C": {"r²SCAN+rVV10": 2.14, "rev-vdW-DF2": 1.93, "optB88-vdW": 1.83}, "log10_rate_constant_per_second": {"r²SCAN+rVV10": [-12.5, -7.6, -4.3], "rev-vdW-DF2": [-10.0, -5.6, -2.6], "optB88-vdW": [-8.9, -4.7, -1.8], "spread": [3.6, 2.9, 2.5]}}, "log10_reverse_rate_constant_per_second": {"r²SCAN+rVV10": [11.2, 11.3, 11.5], "rev-vdW-DF2": [11.3, 11.5, 11.6], "optB88-vdW": [9.6, 10.1, 10.4], "spread": [1.7, 1.4, 1.2]}, "desorption_of_its_by_product": {"log10_rate_constant_per_second": {"r²SCAN+rVV10": ["at once", "at once", "at once"], "rev-vdW-DF2": ["at once", "at once", "at once"], "optB88-vdW": [12.7, "at once", "at once"]}}, "log10_chance_that_a_colliding_molecule_reacts_before_it_leaves": {"r²SCAN+rVV10": [-24.3, -20.6, -18.0], "rev-vdW-DF2": [-23.3, -19.8, -17.3], "optB88-vdW": [-19.0, -16.3, -14.4], "spread": [5.3, 4.3, 3.6]}, "log10_rate_per_site_per_second_if_it_were_the_only_reaction": {"r²SCAN+rVV10": [-20.1, -16.4, -13.8], "rev-vdW-DF2": [-19.1, -15.6, -13.2], "optB88-vdW": [-14.8, -12.1, -10.2], "spread": [5.3, 4.3, 3.6]}}]}}, "on_the_layer_with_one_molecule_missing": {"the_layer_alone": {"room_above_the_roomiest_site_Å": 3.6, "work_function_eV": 3.59, "dipole_e_Å": 1.35}, "binding": {"value": {"quantity": "adsorption energy of the whole precursor, which is negative where it binds", "eV": {"r²SCAN+rVV10": -1.24, "optB88-vdW": -1.19, "rev-vdW-DF2": -0.98}, "agreement": "The slab's 3 methods with dispersion agree on the sign, and span 0.26 eV, or 21% of r²SCAN+rVV10's value."}, "held_by": "bonding of its C to the face's Ru", "shortest_distances_Å": {"its C to the face's Ru": 2.4}, "height_of_its_Ru_above_the_undisturbed_layer's_highest_heavy_atom_Å": -0.7, "bader_charge_of_the_bound_molecule_e": -0.2}, "reactions": [{"sort": "scission of its Ru–CO bond", "equation": "Ru(tmm)(CO)₃ → Ru(tmm)(CO)₂* + CO*", "outcome": "DFT converged a saddle, which in the learned potential leads from the whole precursor to the products. That top lies below the bound precursor, so no barrier from there was found.", "doubts": ["Some of these results are doubtful; see the notes after them."], "values": [{"quantity": "energy of the saddle, from the layer and the gas apart", "eV": {"r²SCAN+rVV10": -4.0, "optB88-vdW": -3.44, "rev-vdW-DF2": -3.37}, "agreement": "The slab's 3 methods with dispersion agree on the sign, and span 0.63 eV, or 16% of r²SCAN+rVV10's value."}, {"quantity": "that top less the same reaction's on the clean face, each from its own reactants apart, in its own cell and at its own best site, which needn't be the same one", "eV": {"r²SCAN+rVV10": -0.06, "optB88-vdW": -0.29, "rev-vdW-DF2": -0.03}, "agreement": "The slab's 3 methods with dispersion agree on the sign, and span 0.26 eV, about a value near zero."}, {"quantity": "reaction energy with all the products on the surface, from the layer and the gas apart", "eV": {"r²SCAN+rVV10": -4.27, "optB88-vdW": -3.67, "rev-vdW-DF2": -3.67}, "agreement": "The slab's 3 methods with dispersion agree on the sign, and span 0.60 eV, or 14% of r²SCAN+rVV10's value."}], "states": [{"state": "the reaction's top", "energy_eV": -4.0, "lengths_Å": {"Ru165–C176": 2.39, "Ru165–Ru90": 2.69, "C176–Ru94": 1.89}, "height_of_its_Ru_above_the_undisturbed_layer's_highest_heavy_atom_Å": -2.5, "bonded_neighbours_Å": {"Ru90": "C178 1.95, 10 Ru at 2.60 to 2.78", "Ru94": "C176 1.89, 10 Ru at 2.68 to 2.84", "Ru165": "C178 2.05, C167 2.08, C180 2.10, C169 2.22, C166 2.24, C168 2.24, C176 2.39, Ru90 2.69, Ru89 2.78, Ru94 2.84", "C176": "O177 1.18, Ru94 1.89, Ru165 2.39"}, "bader_charges_e": {"Ru90": 0.06, "Ru94": 0.09, "Ru165": 0.68, "C176": 0.76}, "work_function_eV": 3.64, "dipole_e_Å": 1.28}, {"state": "the products on the surface", "energy_eV": -4.27, "lengths_Å": {"Ru165–C176": 3.62, "Ru165–Ru90": 2.56, "C176–Ru94": 2.04}, "height_of_its_Ru_above_the_undisturbed_layer's_highest_heavy_atom_Å": -2.7, "bonded_neighbours_Å": {"Ru90": "C178 2.02, 10 Ru at 2.56 to 2.75", "Ru94": "C176 2.04, 10 Ru at 2.64 to 3.13", "Ru165": "C178 1.98, C167 2.08, C180 2.10, C169 2.21, C166 2.22, C168 2.23, Ru90 2.56, Ru89 2.69, Ru85 3.11, Ru94 3.13", "C176": "O177 1.21, Ru94 2.04, Ru98 2.10, Ru93 2.11"}, "bader_charges_e": {"Ru90": 0.03, "Ru94": 0.1, "Ru165": 0.64, "C176": 0.56}, "work_function_eV": 3.7, "dipole_e_Å": 1.24}], "positions_Å": {"the reaction's top": "Ru89 1.36 5.49 12.40; Ru90 -1.38 5.42 12.34; Ru94 0.01 7.83 12.48; Ru165 -0.17 6.02 14.66; C166 -1.15 6.97 16.43; C167 -0.21 5.95 16.74; C168 1.14 6.28 16.47; C169 -0.60 4.63 16.33; H170 -2.21 6.75 16.49; H171 -0.86 8.01 16.56; H172 1.90 5.51 16.55; H173 1.45 7.30 16.61; H174 0.12 3.83 16.40; H175 -1.65 4.36 16.40; C176 0.44 8.30 14.26; O177 0.82 9.03 15.11; C178 -2.11 5.64 14.14; O179 -3.21 5.53 14.64; C180 1.28 4.61 14.13; O181 1.86 3.69 14.67"}, "notes_on_the_results": {"doubts": ["The search moved inhibitors by up to 1.6 Å across the face, and the energies include that. No barrier to those moves was calculated, so the layer may block more than this shows."]}}, {"sort": "the reaction of a pose as DFT relaxed it", "equation": "Ru(tmm)(CO)₃ → its products* (Ru–C parted)", "outcome": "A pose that the learned potential had reached from the gas, with springs keeping the precursor whole, reacted as DFT relaxed it. No barrier before that pose was searched for.", "doubts": ["Some of these results are doubtful; see the notes after them."], "values": [{"quantity": "reaction energy with all the products on the surface, from the layer and the gas apart", "eV": {"r²SCAN+rVV10": -4.56, "optB88-vdW": -3.76, "rev-vdW-DF2": -3.88}, "agreement": "The slab's 3 methods with dispersion agree on the sign, and span 0.80 eV, or 18% of r²SCAN+rVV10's value."}], "states": [{"state": "the products on the surface", "energy_eV": -4.56, "height_of_its_Ru_above_the_undisturbed_layer's_highest_heavy_atom_Å": -2.6, "bonded_neighbours_Å": {"Ru165": "C176 2.00, C167 2.08, C178 2.12, C166 2.20, C168 2.23, C169 2.24, Ru94 2.62, Ru90 2.72, Ru89 3.13"}, "bader_charges_e": {"Ru165": 0.66}, "work_function_eV": 3.75, "dipole_e_Å": 1.19}], "notes_on_the_results": {"doubts": ["The search moved inhibitors by up to 2.1 Å across the face, and the energies include that. No barrier to those moves was calculated, so the layer may block more than this shows."]}}], "not_searched": ["No further reaction was searched, since in the learned potential the precursor reacts freely with the face itself."], "rates": {"celsius": [150, 250, 350], "gas_pressure_Pa": 10, "log10_collisions_with_a_site_per_second": [4.2, 4.2, 4.1], "the_whole_molecule": {"vibrations": "estimated", "entropy_of_adsorption_J_per_mol_K_at_250_C_and_1_bar": -192, "desorption": {"log10_prefactor_per_second_at_250_C": 18.0, "arrhenius_activation_energy_eV_at_250_C": {"r²SCAN+rVV10": 1.22, "rev-vdW-DF2": 0.96, "optB88-vdW": 1.17}, "log10_rate_constant_per_second": {"r²SCAN+rVV10": [3.4, 6.2, 8.1], "rev-vdW-DF2": [6.5, 8.7, 10.2], "optB88-vdW": [4.0, 6.7, 8.5], "spread": [3.1, 2.5, 2.1]}}, "log10_share_of_sites_taken_if_it_did_not_react": {"r²SCAN+rVV10": [-0.1, -2.0, -3.9], "rev-vdW-DF2": [-2.3, -4.5, -6.0], "optB88-vdW": [-0.2, -2.5, -4.3], "spread": [2.2, 2.5, 2.1]}}, "reactions": [{"equation": "Ru(tmm)(CO)₃ → Ru(tmm)(CO)₂* + CO*", "vibrations": "estimated", "over_its_transition_state_from_the_bound_molecule": {"log10_rate_constant_per_second": {"r²SCAN+rVV10": ["at once", "at once", "at once"], "rev-vdW-DF2": ["at once", "at once", "at once"], "optB88-vdW": ["at once", "at once", "at once"]}}, "log10_reverse_rate_constant_per_second": {"r²SCAN+rVV10": [9.9, 10.5, 10.9], "rev-vdW-DF2": [9.5, 10.1, 10.6], "optB88-vdW": [10.4, 10.9, 11.2], "spread": [0.9, 0.8, 0.6]}, "log10_chance_that_a_colliding_molecule_reacts_before_it_leaves": {"r²SCAN+rVV10": [0.0, 0.0, 0.0], "rev-vdW-DF2": [0.0, 0.0, 0.0], "optB88-vdW": [0.0, 0.0, 0.0], "spread": [0.0, 0.0, 0.0]}, "log10_rate_per_site_per_second_if_it_were_the_only_reaction": {"r²SCAN+rVV10": [4.2, 4.2, 4.1], "rev-vdW-DF2": [4.2, 4.2, 4.1], "optB88-vdW": [4.2, 4.2, 4.1], "spread": [0.0, 0.0, 0.0]}}, {"equation": "Ru(tmm)(CO)₃ → its products* (Ru–C parted)", "note": "No barrier was found on the path to its product, so its rate is an upper limit.", "vibrations": "estimated", "log10_chance_that_a_colliding_molecule_reacts_before_it_leaves": {"r²SCAN+rVV10": [0.0, 0.0, 0.0], "rev-vdW-DF2": [0.0, 0.0, 0.0], "optB88-vdW": [0.0, 0.0, 0.0], "spread": [0.0, 0.0, 0.0]}, "log10_rate_per_site_per_second_if_it_were_the_only_reaction": {"r²SCAN+rVV10": [4.2, 4.2, 4.1], "rev-vdW-DF2": [4.2, 4.2, 4.1], "optB88-vdW": [4.2, 4.2, 4.1], "spread": [0.0, 0.0, 0.0]}}]}}, "run_times": ["annealing of the layer with the learned potential PET-MAD and D3(BJ), 2 runs (164 to 196 atoms): 402 to 523 s each on 16 vCPUs (AMD EPYC, Intel Xeon).", "search for the precursor's poses on the layer with the learned potential PET-MAD and D3(BJ), 2 runs (181 to 213 atoms): 762 to 840 s each on 16 vCPUs (AMD EPYC).", "search for the precursor's reaction in the layer with the learned potential PET-MAD and D3(BJ), 4 runs (181 to 213 atoms): 3,511 to 4,142 s each on 16 vCPUs (AMD EPYC, Intel Xeon).", "r²SCAN+rVV10 relaxation of a molecule in the DFT code, with the learned potential PET-MAD choosing the steps, 2 runs (2 to 17 atoms): 14 to 42 s each on 8 vCPUs (AMD EPYC).", "r²SCAN+rVV10 single point of a molecule in the DFT code, with a search for lower electronic states, 2 runs (2 to 17 atoms): 18 to 45 s each on 8 vCPUs (AMD EPYC).", "r²SCAN+rVV10 relaxation, with the learned potential PET-MAD choosing the steps, 16 runs (164 to 213 atoms): 136 to 2,507 s each on 16 vCPUs (AMD EPYC, Intel Xeon).", "anneals by molecular dynamics, and relaxations with a learned potential, and not DFT, 6 runs (181 to 213 atoms): 146 to 228 s each on one shared H100.", "a run of the DFT code that needed more memory, 4 runs (213 atoms): 1,773 to 3,054 s each on 16 vCPUs (Intel Xeon).", "r²SCAN+rVV10 single point, with a search for lower electronic states, 4 runs (213 atoms): 1,259 to 2,969 s each on 32 vCPUs (AMD EPYC, Intel Xeon).", "r²SCAN+rVV10 single point, with a search for lower electronic states, 9 runs (164 to 213 atoms): 1,517 to 12,792 s each on 16 vCPUs (AMD EPYC, Intel Xeon).", "r²SCAN+rVV10 search for a saddle in the DFT code, with the learned potential PET-MAD choosing the steps, 6 runs (181 to 213 atoms): 472 to 2,796 s each on 16 vCPUs (AMD EPYC, Intel Xeon).", "r²SCAN+rVV10 held relaxation, with the learned potential PET-MAD choosing the steps (213 atoms): 519 s on 16 vCPUs (AMD EPYC).", "rev-vdW-DF2 single point, with a search for lower electronic states, 11 runs (164 to 213 atoms): 804 to 4,871 s each on 16 vCPUs (AMD EPYC, Intel Xeon).", "optB88-vdW single point, with a search for lower electronic states, 11 runs (164 to 213 atoms): 722 to 3,100 s each on 16 vCPUs (AMD EPYC, Intel Xeon).", "rev-vdW-DF2 single point of a molecule in the DFT code, with a search for lower electronic states, 2 runs (2 to 17 atoms): 12 to 36 s each on 8 vCPUs (AMD EPYC).", "optB88-vdW single point of a molecule in the DFT code, with a search for lower electronic states, 2 runs (2 to 17 atoms): 10 to 38 s each on 8 vCPUs (AMD EPYC).", "rev-vdW-DF2 single point, with a search for lower electronic states, 2 runs (213 atoms): 477 to 594 s each on 32 vCPUs (Intel Xeon).", "optB88-vdW single point, with a search for lower electronic states, 2 runs (213 atoms): 396 to 636 s each on 32 vCPUs (AMD EPYC)."]}